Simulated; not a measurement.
{"formula": "K2CeAu2Se4", "space_group": "C2/m", "property": "refractive index and optical absorption", "method": {"name": "r²SCAN+rVV10 by independent particles, moved to HSE06's gap, without excitons, local fields, phonons or spin–orbit coupling", "program": "dft", "known_error": "In our tests on 54 crystals with direct gaps over 1.2 eV, it missed the refractive index measured below the gap by 3% on average, while Abbe numbers were about a quarter too high, and absorption near the edge was often only half the measured."}, "notes": ["The onsets share the error of HSE06's gap. In our three tests on gaps that end in an empty f level, HSE06 without spin–orbit coupling lay 0 to 1.1 eV above the measured optical gap.", "The remaining notes are on the crystal's structure and ground state.", "r²SCAN leaves the 4f electron of trivalent Ce at the Fermi level, which can make an insulator a metal. A partly filled 4f shell has several states in r²SCAN, and a calculation can end in one that is up to 0.1 eV per atom above the lowest.", "The ground state's two gaps alone don't show whether spin–orbit coupling has inverted the bands."], "caution": "Some of these results are doubtful; see the notes after them.", "structure": {"cell": {"a": 15.108, "b": 4.184, "c": 7.909, "beta": 110.16}, "sites": [["K", "4i", 0.1334, 0, 0.5776], ["Ce", "2a", 0, 0, 0], ["Au", "4i", 0.3232, 0, 0.007], ["Se", "4i", 0.1979, 0, 0.2103], ["Se", "4i", 0.4895, 0, 0.2483]], "relaxed_in": "r²SCAN+rVV10", "starting_structure": "a calculated one from the Alexandria database"}, "values": {"refractive_index_at_long_wavelengths": 2.85, "electronic_permittivity": 8.11, "refractive_index_at_589_nm": 3.19, "refractive_index_at_589_nm_by_polarisation": {"perpendicular to the ab plane": 2.89, "along b": 3.25, "along a": 3.44}, "birefringence_at_long_wavelengths": 0.423, "birefringence_at_589_nm": 0.545, "abbe_number": null, "onset_of_direct_absorption_at_1_per_μm_eV": 1.04, "onset_above_band_gap_eV": 0.14, "onset_of_direct_absorption_at_10_per_μm_eV": 1.67, "direct_absorption_at_589_nm_per_μm": 16, "efficiency_of_an_ideal_solar_cell_0.5_μm_thick_by_direct_absorption_percent": 24.5}, "ground_state": {"method": "r²SCAN+rVV10", "program": "dft", "energy_above_hull_meV_per_atom": 57, "magnetic_order": "none"}, "notes_on_the_results": {"notes": ["Every transition is moved up by 0.79 eV, which makes the least direct gap 1.04 eV, as in HSE06. The band gap in HSE06 is 0.91 eV, and without phonons nothing is absorbed between the two.", "The transition across r²SCAN+rVV10's least direct gap, at Γ, is forbidden or nearly so: its Kane energy 2|p|²/m is under 0.01 eV. The first transition at that point whose mean Kane energy is 1 eV or more lies 2.29 eV higher.", "Some polarisation reaches 1 per μm at 1.04 eV, and at 1.46 eV all of them do, a spread of 0.42 eV. The first polarisation lies along b and the last perpendicular to the ab plane, 90° apart. In between, the strongest absorption falls back to 1.5 per μm, at 1.29 eV.", "Up to 8 eV, the mean ε₂, smoothed by 0.1 eV, has 5 peaks, of which the lowest in energy and the most prominent are 1.2 at 1.1 eV, 5.6 at 2.3 eV, 7.0 at 4.5 eV and 6.5 at 5.2 eV.", "Light of 589 nm lies above the direct gap, so the index there is the real part of a complex one, which we haven't tested and which can change fast with the wavelength. The mean index doesn't rise from 656 nm to 486, where it is 3.08 and 2.83, so it has no Abbe number.", "Sunlight (AM1.5G) offers 52.1 mA/cm² above the band gap of 0.91 eV, of which a film 500 nm thick on a mirror, with no reflection at its front, absorbs 43.3 by direct transitions. With only the radiative loss of a perfect absorber with that gap, a film's efficiency would be 24.5%. That is as uncertain as the absorption near the edge.", "The shift exceeds the gap that it corrects, so the strength of the absorption near the edge is uncertain. If p, d or f levels of Au form a band edge, spin–orbit coupling mixes them, which can brighten a weak or forbidden transition, though not one that parity forbids, and can shrink the spread between polarisations. r²SCAN+rVV10 misplaces the f levels of Ce, so the transitions from or to them are unreliable.", "Spin–orbit coupling, which is left out, narrows the least direct gap by 0.10 eV, and may move the onsets by as much.", "The remaining notes are on the crystal's structure and ground state.", "In r²SCAN+rVV10, a gap as narrow as this crystal's is often half the real one, or less.", "Its Ce comes out tetravalent, with no moment, which is doubtful in a compound without N, O, F or Cl: in our tests Ce was trivalent in all 30 such compounds that had a gap and a measured structure, though most of their formulas ask for that. So the real crystal, if it exists, may have moments on Ce, and then a narrower gap or none, whatever the method's usual error."]}, "run_times": {"this_property": ["HSE06 single point with band energies (9 atoms, 80 k-points, bands at 4 k-points): 3.5 min on 16 vCPUs (Intel Xeon).", "HSE06 single point (9 atoms, 80 k-points): 2.4 min on 16 vCPUs (Intel Xeon).", "r²SCAN+rVV10 single point with independent-particle optics (9 atoms, 144 k-points, 72-point k-mesh for the optics, 121 bands, k·p interpolation between the k-points): 35 s on 4 vCPUs (AMD EPYC).", "r²SCAN+rVV10 single point with independent-particle optics (9 atoms, 144 k-points, 1 k-point for the optics, 24 empty bands): 46 s on 4 vCPUs (AMD EPYC).", "Together these used 99 vCPU-minutes."]}}